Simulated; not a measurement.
{"formula": "La6Ni4RuAl3Sn", "space_group": "P-6m2", "property": "relaxed structure and formation energy", "method": {"name": "r²SCAN", "program": "dft", "known_error": "On alloys and other crystals with few anions or none in our tests, it missed measured formation enthalpies by 0.05 eV per atom and volumes by 1.5% on average. Its competing phases and elements may have used any of our builds. Put on one zero, their energies agreed within 0.13 meV per atom in nine of ten, but about one magnetic run in fifty ended in another state."}, "notes": ["A learned potential took the relaxation's first steps, and DFT finished it. No distortion of lower symmetry was looked for, except any that an order of spins or orbitals brings, so the crystal may be unstable against one.", "The values with spin–orbit coupling rest on a further run, with no atom moved. All the others leave it out.", "The hull is built from a list of measured and predicted phases of these elements, in the same method. Most of those were relaxed by a learned potential and then loosely by DFT, which in a few left the potential's cell as it was.", "In our tests the cohesive energies of 22 transition metals missed by 0.4 eV per atom on average, and a compound carries its elements' errors in proportion.", "The states at the Fermi level are averaged over about 0.1 eV.", "A label such as La1 counts that element's sites, in the structure's order.", "Our list of phases has no other structure of this formula, so none was compared.", "The relaxed crystal is itself among the listed phases, one from the Materials Project.", "r²SCAN puts grey tin, the reference for Sn, about 0.1 eV per atom too far below white tin, the metal (against the real difference in Mehl et al., arXiv:2010.07168). So a metal's formation energy can be about 0.1 eV too high for each Sn atom, as our fit to measured intermetallics also finds, with a wide scatter. That changes its energy above the hull only where elemental Sn is a competing phase."], "values": {"formation_energy_eV_per_atom": -0.527, "energy_above_hull_meV_per_atom": 36, "cohesive_energy_eV_per_atom": 4.7, "band_gap_eV": 0.0, "states_at_fermi_level_per_eV_per_atom": 0.87, "unenhanced_sommerfeld_coefficient_mJ_per_K2_per_mol_of_atoms": 2.05, "density_g_per_cm3": 6.67, "volume_Å3_per_atom": 22.72, "magnetic_order": "none", "formation_energy_with_spin_orbit_eV_per_atom": -0.529, "band_gap_with_spin_orbit_eV": 0.0, "states_at_fermi_level_with_spin_orbit_per_eV_per_atom": 0.86, "dimensions_of_bonding": 3, "is_polar": false, "nearest_neighbours_Å": {"Ni–Al": 2.53, "Ni–Ru": 2.62, "La–Ni": 2.88, "La–Ru": 2.99, "La–Sn": 3.41}, "neighbours": {"La1": "3 Ni (1 at 2.88 and 2 at 2.90 Å), 4 Al at 3.29 Å, 2 Sn at 3.41 Å and 4 La at 3.79 Å", "La2": "2 Ru at 2.99 Å, 4 Ni at 3.21 Å, 2 Al at 3.44 Å, 1 Sn at 3.45 Å and 6 La (2 at 3.62 and 4 at 3.79 Å)", "Ni1": "6 Al at 2.65 Å, 3 La at 2.88 Å and 3 Ni at 2.92 Å", "Ni2": "2 Al at 2.53 Å, 1 Ru at 2.62 Å, 6 La (2 at 2.90 and 4 at 3.21 Å) and 1 Ni at 2.92 Å", "Ru": "3 Ni at 2.62 Å and 6 La at 2.99 Å", "Al": "4 Ni (2 at 2.53 and 2 at 2.65 Å), 2 Al at 2.73 Å and 6 La (4 at 3.29 and 2 at 3.44 Å) [icosahedron]", "Sn": "9 La (6 at 3.41 and 3 at 3.45 Å)"}, "lowest_mixture_of_other_formulas": [{"formula": "LaNiAl", "space_group": "C2/m", "share_of_atoms": 0.325, "formation_energy_eV_per_atom": -0.532, "structure_is_from": "OQMD"}, {"formula": "LaNi2Al", "space_group": "R-3m", "share_of_atoms": 0.3, "formation_energy_eV_per_atom": -0.5, "structure_is_from": "Alexandria"}, {"formula": "La5RuSn2", "space_group": "Pbam", "share_of_atoms": 0.267, "formation_energy_eV_per_atom": -0.713, "structure_is_from": "Alexandria"}, {"formula": "La2Ru", "space_group": "Pnma", "share_of_atoms": 0.075, "formation_energy_eV_per_atom": -0.319, "structure_is_from": "OQMD"}, {"formula": "NiRuAl2", "space_group": "P4/mmm", "share_of_atoms": 0.033, "formation_energy_eV_per_atom": -0.778, "structure_is_from": "OQMD"}], "energy_above_that_mixture_meV_per_atom": 36}, "structure": {"cell": {"a": 9.596, "c": 4.275}, "sites": [["La", "3j", 0.8268, 0.1732, 0], ["La", "3k", 0.4591, 0.5409, 0.5], ["Ni", "1a", 0, 0, 0], ["Ni", "3j", 0.1759, 0.8241, 0], ["Ru", "1c", "1/3", "2/3", 0], ["Al", "3k", 0.0947, 0.9053, 0.5], ["Sn", "1f", "2/3", "1/3", 0.5]], "relaxed_in": "r²SCAN", "before_relaxation": {"source": "a calculated one from the Materials Project", "space_group": "P-6m2", "cell": {"a": 9.591, "c": 4.274}, "sites": [["La", "3j", 0.8261, 0.1739, 0], ["La", "3k", 0.4597, 0.5403, 0.5], ["Ni", "1a", 0, 0, 0], ["Ni", "3j", 0.1774, 0.8226, 0], ["Ru", "1c", "1/3", "2/3", 0], ["Al", "3k", 0.0957, 0.9043, 0.5], ["Sn", "1f", "2/3", "1/3", 0.5]]}}, "notes_on_the_results": {"notes": ["The formation energy is relative to double hcp La, ferromagnetic fcc Ni, hcp Ru, fcc Al and grey Sn.", "No lower state came from starting with parallel or opposed spins."]}, "run_times": {"relaxation_and_ground_state": ["r²SCAN single point, 15 runs (15 atoms): from 14 s (128 k-points, light settings) to 58 s (324 k-points) on 4 vCPUs, summing to 11 min.", "r²SCAN single point, 6 runs (spin-polarised, light settings): from 24 s (15 atoms, 128 k-points) to 59 s (30 atoms, 64 k-points) on 16 vCPUs (AMD EPYC), summing to 3.6 min.", "r²SCAN relaxation (15 atoms, 144 k-points, 5 steps): 16 s on 16 vCPUs (AMD EPYC).", "r²SCAN single point with band energies (15 atoms, 144 k-points, bands at 88 k-points): 28 s on 16 vCPUs (AMD EPYC).", "r²SCAN single point with density of states (15 atoms, 63 k-points, 504-point k-mesh for the density of states): 17 s on 16 vCPUs (AMD EPYC).", "r²SCAN+SOC single point with density of states (15 atoms, 63 k-points, 504-point k-mesh for the density of states): 50 s on 16 vCPUs (AMD EPYC).", "Together these used 2.2 vCPU-hours."]}}